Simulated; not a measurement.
{"title": "The residual resistivity of NiAl (CsCl type) with Ru on sites of Ni, 2.8 for each 100 of all its sites, which is 6% of its Ni sites", "composition, at.%": {"Ni": 47.2, "Al": 50.0, "Ru": 2.8}, "the perfect crystal": "NiAl (CsCl type), Pm-3m (221)", "series": ["The residual resistivity of NiAl (CsCl type) with Ru on sites of Ni", "The residual resistivity of NiAl (CsCl type) with defects, about 3 for each 100 of all the crystal's sites", "The residual resistivity of aluminides with Ru on sites of the other element, about 3 for each 100 of all the crystal's sites"], "method": "The Kubo–Greenwood formula, summed by our own script on the levels and velocities of plane-wave PAW DFT in VASP 6.6.1, in r²SCAN, PBEsol and LDA, all on structures that PBEsol relaxed at 400 eV on 2×2×2 k-points. Each method has one self-consistent run on each cell, on 8 other inequivalent k-points, at 400 eV, with a Gaussian smearing of 0.1 eV and the PBE PAW datasets Al, Ni and Ru. These cells have no spin, since PBEsol, begun with parallel moments, had kept none over 0.15 μB by the end of its relaxation, though its iterations can lose weak ones. A periodic cell conducts perfectly by itself, so each one's conductivity, as a mean over directions, was summed with an added scattering rate η of 0.1 to 0.5 eV (a Lorentzian's half width), and fitted to 1/(ρ + aη) + cη. The result is the cells' mean ρ, and the extrapolation is our own. The atoms are at rest, so it leaves out phonons, as well as grain boundaries, surfaces, spin–orbit coupling and localisation beyond the cell.", "structures found by": "Three supercells of different shapes each had 106 Ni and 106 Al sites. In each, 6 random Ni atoms were replaced by Ru. Each cell was shaken and relaxed on the learned potential PET-MAD, and PBEsol then relaxed its atoms and its cell. The disorder is frozen in, and wasn't annealed. We didn't calculate whether the crystal would hold so much, or would hold it in this form, so a real film may instead have other defects, clusters or a second phase.", "our tests": "We compared about 680 of our results with about 3 defects for each 100 sites, in PBEsol, with the dilute limit by another method and program, which they needn't match exactly. In hosts with ample carriers, about 530 defects with no spin gave a median of 0.99 times that limit, with four fifths between 0.78 and 1.22 times, and all between 0.3 and 2.5. Another 70 weak scatterers, whose limit is under 5 µΩ·cm, gave 0.8 to 2.3 times, and 34 that were run with spin 0.2 to 1.9. In semimetals and other hosts with few carriers, 46 gave 0.1 to 3.3 times. That leaves out the cases that we call unresolved and ten whose guests lay in another place, and no larger amount was compared. The functionals share these errors, so their spread is no bound on them.", "lab check": "This method narrowly passed its lab check on crystals. r²SCAN (or PBEsol, for three with moments) was off by a factor of 1.32 on average, where our limit for passing is 1.35, against the measured residual resistivities of 21 crystals with 2 to 26% of vacancies or solutes. It gave 0.6 to 1.3 times the measured value, but 3.5 times for one nitride whose perfect crystal is unstable. It put in the right order all ten pairs that differ only in amount, and whose measured values differ by over 20%. None had interstitials or exchanged atoms, and none was of NiAl, TiN, Ru, Mo, Rh or Ir.", "results": {"r²SCAN": {"the residual resistivity, in µΩ·cm": 15.6, "the same from each cell alone, µΩ·cm": [14.6, 14.4, 17.8], "the same from η of 0.2 to 0.6 eV, µΩ·cm": 17.0, "the same for the perfect crystal, which should give zero, µΩ·cm": 0.3, "states at the Fermi level, per eV and atom": 0.42, "the perfect crystal's states there": 0.38}, "PBEsol": {"the residual resistivity, in µΩ·cm": 15.0, "the same from each cell alone, µΩ·cm": [14.0, 13.8, 17.1], "the same from η of 0.2 to 0.6 eV, µΩ·cm": 16.2, "the same for the perfect crystal, which should give zero, µΩ·cm": 0.3, "states at the Fermi level, per eV and atom": 0.43, "the perfect crystal's states there": 0.39}, "LDA": {"the residual resistivity, in µΩ·cm": 14.8, "the same from each cell alone, µΩ·cm": [13.8, 13.4, 17.1], "the same from η of 0.2 to 0.6 eV, µΩ·cm": 16.0, "the same for the perfect crystal, which should give zero, µΩ·cm": 0.3, "states at the Fermi level, per eV and atom": 0.42, "the perfect crystal's states there": 0.39}}, "the methods' range, as % of their mean": 5, "the resistivity over the number of defects for each 100 of all the sites, µΩ·cm": {"r²SCAN": 5.5, "PBEsol": 5.3, "LDA": 5.2}, "each element's rough share of the states at the Fermi level within the atoms' spheres, in r²SCAN, %": {"Ni": 85, "Al": 8, "Ru": 7}, "the relaxed cells, in PBEsol": {"density, g/cm³": 6.18, "the perfect crystal's density, g/cm³": 6.1, "swelling over the perfect crystal with as many sites, % by volume (unsure by 0.5 points or more)": 1.3, "the largest principal strain of any cell against the perfect crystal, at equal volumes, % (unsure by up to 2 points)": 0.2, "rms move of the atoms from their sites, Å": 0.03, "shortest and typical distance from an atom of the first element to the nearest of the second, Å": {"Ru–Ru": [2.94, 4.51], "Ru–Ni": [2.83, 2.85], "Ru–Al": [2.48, 2.51], "Ni–Ni": [2.81, 2.84], "Ni–Al": [2.43, 2.47], "Al–Al": [2.8, 2.84]}}, "the first cell": {"vectors, Å": [[0.005, -11.49, 5.728], [2.865, -5.745, -11.453], [14.369, 2.872, 2.875]], "atoms, Å": [["Al", 4.29, -10.09, -7.17], ["Al", 4.29, -15.78, -4.3], ["Al", 4.28, -12.96, -4.26], ["Al", 4.3, -12.94, -1.42], ["Al", 4.28, -10.06, -4.25], ["Al", 4.3, -10.06, -1.43], ["Al", 4.3, -10.04, 1.4], ["Al", 4.3, -10.03, 4.3], ["Al", 4.3, -7.14, -7.15], ["Al", 4.28, -7.16, -4.26], ["Al", 4.3, -7.18, -1.43], ["Al", 4.32, -7.19, 1.41], ["Al", 4.34, -7.21, 4.27], ["Al", 4.29, -4.31, -7.15], ["Al", 4.3, -4.3, -4.27], ["Al", 4.31, -4.3, -1.42], ["Al", 4.31, -4.32, 1.43], ["Al", 7.21, -10.06, -7.19], ["Al", 4.3, -12.94, 1.42], ["Al", 4.29, -1.44, -1.41], ["Al", 4.3, -1.44, 1.41], ["Al", 7.17, -15.77, -4.31], ["Al", 7.2, -12.95, -4.26], ["Al", 7.19, -12.94, -1.41], ["Al", 7.21, -10.07, -4.25], ["Al", 7.19, -10.06, -1.43], ["Al", 7.21, -10.04, 1.41], ["Al", 7.22, -10.03, 4.31], ["Al", 7.18, -7.17, -7.16], ["Al", 7.2, -7.15, -4.27], ["Al", 7.2, -7.17, -1.44], ["Al", 7.19, -7.18, 1.42], ["Al", 7.19, -7.18, 4.29], ["Al", 10.07, -12.92, -4.28], ["Al", 7.18, -4.3, -7.13], ["Al", 7.19, -4.3, -4.28], ["Al", 7.21, -4.31, -1.43], ["Al", 7.19, -4.32, 1.43], ["Al", 7.18, -4.32, 4.29], ["Al", 7.21, -12.95, 1.42], ["Al", 7.22, -1.46, -1.42], ["Al", 7.22, -1.46, 1.41], ["Al", 10.08, -7.2, -7.14], ["Al", 7.23, -10.03, 7.15], ["Al", 10.07, -12.93, -1.42], ["Al", 10.06, -10.06, -4.28], ["Al", 10.07, -10.05, -1.42], ["Al", 10.06, -10.05, 1.43], ["Al", 10.06, -10.04, 4.3], ["Al", 10.07, -7.19, -4.29], ["Al", 10.06, -7.18, -1.43], ["Al", 10.06, -7.18, 1.43], ["Al", 10.06, -7.17, 4.3], ["Al", 12.93, -12.91, -4.29], ["Al", 10.09, -4.3, -7.14], ["Al", 10.08, -4.31, -4.29], ["Al", 10.07, -4.32, -1.42], ["Al", 10.06, -4.33, 1.44], ["Al", 10.05, -4.32, 4.3], ["Al", 10.06, -1.43, -4.28], ["Al", 10.06, -1.44, -1.42], ["Al", 10.05, -1.44, 1.44], ["Al", 12.92, -7.2, -7.16], ["Al", 10.06, 1.45, 1.44], ["Al", 12.93, -12.91, -1.42], ["Al", 12.92, -10.05, -4.29], ["Al", 12.93, -10.04, -1.43], ["Al", 12.92, -10.05, 1.45], ["Al", 12.92, -10.05, 4.32], ["Al", 12.94, -7.2, -4.28], ["Al", 12.93, -7.19, -1.42], ["Al", 12.93, -7.2, 1.45], ["Al", 12.93, -7.18, 4.31], ["Al", 12.92, -7.17, 7.16], ["Al", 12.92, -4.3, -7.15], ["Al", 12.92, -4.33, -4.29], ["Al", 12.91, -4.33, -1.4], ["Al", 12.92, -4.32, 1.44], ["Al", 12.92, -4.32, 4.29], ["Al", 15.79, -10.06, -4.29], ["Al", 12.9, -1.4, -4.29], ["Al", 12.9, -1.41, -1.39], ["Al", 12.91, -1.43, 1.45], ["Al", 12.9, -1.46, 4.27], ["Al", 12.91, 1.45, 1.45], ["Al", 15.77, -4.28, -7.17], ["Al", 15.79, -12.92, -1.42], ["Al", 15.79, -10.06, -1.41], ["Al", 15.79, -10.07, 1.45], ["Al", 1.43, -12.93, 1.45], ["Al", 15.78, -7.2, -4.27], ["Al", 15.8, -7.19, -1.41], ["Al", 1.42, -10.06, -1.42], ["Al", 1.43, -10.06, 1.43], ["Al", 1.43, -10.04, 4.28], ["Al", 15.79, -4.3, -4.28], ["Al", 15.81, -4.32, -1.39], ["Al", 1.43, -7.19, -1.43], ["Al", 1.43, -7.18, 1.41], ["Al", 4.28, -12.95, -7.18], ["Al", 15.8, -1.41, -4.3], ["Al", 1.43, -4.28, -4.25], ["Al", 1.43, -4.31, -1.42], ["Al", 1.45, -4.33, 1.4], ["Al", 1.43, -1.42, -1.42], ["Al", 4.31, -7.15, -10.05], ["Ni", 14.34, -2.87, 5.71], ["Ni", 14.36, -8.59, 8.58], ["Ni", 2.84, -14.37, -5.73], ["Ni", 2.86, -14.38, -2.85], ["Ni", 2.86, -11.52, -5.7], ["Ni", 2.85, -11.49, -2.83], ["Ni", 2.85, -11.5, -0.01], ["Ni", 2.88, -11.48, 2.86], ["Ni", 2.87, -8.62, -5.72], ["Ni", 2.85, -8.62, -2.85], ["Ni", 2.87, -8.62, 0.0], ["Ni", 2.86, -8.62, 2.84], ["Ni", 2.89, -5.75, -8.61], ["Ni", 2.84, -5.71, -5.7], ["Ni", 2.88, -5.74, -2.84], ["Ni", 2.87, -5.76, 0.01], ["Ni", 2.89, -5.78, 2.85], ["Ni", 2.87, -2.86, -5.71], ["Ni", 2.85, -2.87, -2.84], ["Ni", 2.88, -2.87, 0.01], ["Ni", 2.85, 0.05, -0.01], ["Ni", 5.74, -14.36, -5.73], ["Ni", 5.73, -14.37, -2.84], ["Ni", 5.75, -11.52, -2.83], ["Ni", 5.75, -11.5, 0.0], ["Ni", 5.72, -8.62, -8.6], ["Ni", 5.75, -8.61, -2.85], ["Ni", 5.76, -8.6, -0.04], ["Ni", 5.76, -8.63, 2.85], ["Ni", 5.78, -8.6, 5.73], ["Ni", 5.76, -5.7, -8.61], ["Ni", 5.71, -5.74, -5.7], ["Ni", 5.75, -5.7, -2.84], ["Ni", 5.76, -5.74, -0.01], ["Ni", 5.77, -5.75, 2.84], ["Ni", 5.74, -2.91, -5.72], ["Ni", 5.75, -2.86, -2.85], ["Ni", 5.76, -2.9, -0.01], ["Ni", 5.75, -2.86, 2.85], ["Ni", 5.76, 0.01, 0.0], ["Ni", 8.63, -14.37, -2.85], ["Ni", 8.62, -11.51, -5.72], ["Ni", 8.64, -11.52, -2.84], ["Ni", 8.64, -11.49, -0.01], ["Ni", 8.63, -11.48, 2.86], ["Ni", 8.63, -8.62, -5.71], ["Ni", 8.63, -8.61, -2.84], ["Ni", 8.63, -8.61, -0.01], ["Ni", 8.64, -8.6, 2.86], ["Ni", 8.63, -8.6, 5.73], ["Ni", 8.65, -5.73, -5.73], ["Ni", 8.63, -5.74, -2.88], ["Ni", 8.63, -5.75, 0.0], ["Ni", 8.63, -5.75, 2.86], ["Ni", 8.64, -2.87, -5.71], ["Ni", 8.67, -2.89, -2.86], ["Ni", 8.63, -2.88, 0.0], ["Ni", 8.64, -2.9, 2.86], ["Ni", 8.66, 0.0, 0.0], ["Ni", 11.52, -14.34, -2.85], ["Ni", 11.47, -11.49, -5.72], ["Ni", 11.5, -11.48, -2.85], ["Ni", 11.5, -11.48, 0.01], ["Ni", 11.46, -11.47, 2.88], ["Ni", 11.47, -8.63, -5.72], ["Ni", 11.49, -8.62, -2.85], ["Ni", 11.5, -8.62, 0.01], ["Ni", 11.49, -8.61, 2.87], ["Ni", 11.49, -8.6, 5.73], ["Ni", 11.49, -5.75, -8.59], ["Ni", 11.54, -5.75, -5.71], ["Ni", 11.49, -5.77, -2.85], ["Ni", 11.5, -5.76, 0.01], ["Ni", 11.49, -5.76, 2.87], ["Ni", 11.5, -5.74, 5.73], ["Ni", 11.49, -2.87, -5.72], ["Ni", 11.5, -2.87, -2.85], ["Ni", 11.48, -2.88, 0.03], ["Ni", 11.49, -2.89, 2.87], ["Ni", 11.48, 0.01, 0.02], ["Ni", 11.45, 0.0, 2.86], ["Ni", 14.36, -14.35, -2.84], ["Ni", 14.36, -11.49, -2.85], ["Ni", 14.36, -11.47, 0.0], ["Ni", 14.36, -11.49, 2.89], ["Ni", 14.35, -8.64, -5.72], ["Ni", 14.38, -8.61, -2.85], ["Ni", 14.36, -8.63, 0.02], ["Ni", 14.36, -8.65, 2.88], ["Ni", 14.38, -8.61, 5.74], ["Ni", 14.36, -5.76, -5.73], ["Ni", 14.37, -5.74, -2.83], ["Ni", 14.36, -5.77, 0.03], ["Ni", 14.36, -5.75, 2.87], ["Ni", 14.36, -5.72, 5.72], ["Ni", 14.33, -2.85, -5.71], ["Ni", 14.35, -2.87, 0.02], ["Ni", 14.35, -2.89, 2.84], ["Ni", 14.35, 0.02, 0.06], ["Ni", 14.36, 0.01, 2.88], ["Ru", 2.85, -8.62, -8.6], ["Ru", 5.75, -11.53, -5.72], ["Ru", 5.76, -11.49, 2.88], ["Ru", 5.75, -8.59, -5.71], ["Ru", 8.63, -5.74, -8.61], ["Ru", 14.35, -2.86, -2.84]]}, "run_times": ["relaxations with the learned potential PET-MAD, and not DFT, 4 runs (212 atoms): 23 to 69 s each on 4 vCPUs (AMD EPYC, Intel Xeon).", "PBEsol test for moments, in VASP, 4 runs (212 atoms): 1,815 to 2,521 s each on 32 vCPUs (AMD EPYC, Intel Xeon).", "PBEsol relaxation, in VASP, 4 runs (212 atoms): 535 to 1,106 s each on 32 vCPUs (AMD EPYC).", "r²SCAN single point with optical matrix elements, in VASP, 6 runs (212 atoms): 2,941 to 4,125 s each on 32 vCPUs (AMD EPYC, Intel Xeon).", "PBEsol single point with optical matrix elements, in VASP, 6 runs (212 atoms): 1,692 to 3,086 s each on 32 vCPUs (AMD EPYC, Intel Xeon).", "LDA single point with optical matrix elements, in VASP, 6 runs (212 atoms): 1,559 to 3,003 s each on 32 vCPUs (AMD EPYC, Intel Xeon)."]}